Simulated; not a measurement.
{"subject": "A step of wet etching: the Si–O bond of Si(OH)₃–OSi(OH)₂F, attacked in water by HF, with 3 further water molecules", "context": "The cluster is a free molecule that stands for one site of SiO₂, with no lattice to hold it. The etchant is met in dilute HF. Clusters and etchants are crossed systematically, so this needn't be a workable etch, and one step's rate isn't a film's etch rate.", "cluster_smiles": "O[Si](O)(F)[O:2][Si:1](O)(O)O", "etchant_smiles": "[FH:3]", "numbered_atoms": "1 is the centre, 2 leaves it, and 3 or an atom like it attacks. Protons on N, O, S and halogens are free to move, so the names are of the starting forms.", "total_charge": 0, "method": {"search": "A learned potential (OrbMol-v2), with a correction for the solvent that we fitted to DFT, searched at random for the complexes, intermediates and saddles, with protons passing directly or by way of the other molecules. It kept only paths on which the named etchant breaks the named bond, though a water may bind the centre too, and which leave the cluster's other bonds whole. So an attack by another of the molecules, on another bond or on a capping group may be faster. Most of that search ran on a quicker network that we taught to copy the potential, which then refined the lowest. All structures are closed shells, so no path by way of radicals, or of the solid's own electrons and holes, was searched.", "structures_and_vibrations": "B3LYP-D4 in PySCF, in a C-PCM continuum of water with SMD's radii (but at least 2 Å for metals), then converged the lowest candidates, followed each saddle downhill to both its ends by relaxations in short steps, and gave the vibrations, by differences of its forces. Its basis is def2-SVP on H to F, and def2-TZVP on heavier atoms without the main groups' f functions, with diffuse functions on N, chalcogens and halogens. Every structure, vibration and energy here is from DFT or beyond. ", "energies": "Final energies are single points by PySCF, in the def2-TZVPD basis with density fitting, in SMD's continuum of water at 25 °C, with SMD18's radii for Br and I and at least 2 Å for each metal. Elements past Kr have def2's scalar-relativistic core potentials, and there is no other relativity, no spin–orbit coupling and no counterpoise correction. The second continuum is C-PCM, with 1.2 times the van der Waals radii (1.32 Å for H, and at least 2.4 Å for metals) and no surface tensions. The values in a vacuum are on the same structures. There most ions with two or more negative charges don't bind their last electrons, which only the basis holds in. CCSD(T) is a composite estimate of its basis limit in a vacuum, with ωB97M-V's solvation energy added: Hartree–Fock in quadruple zeta, MP2's correlation extrapolated from triple and quadruple zeta (both by PySCF), and Psi4's DLPNO-CCSD(T) less its local MP2 in triple zeta, with its normal cut-offs, but for a tight one on pairs and looser ones on triples. The bases are jun-cc-pV(n+d)Z for H, B to F and Al to Cl, cc-pwCVnZ for the d block, and aug-cc-pwCVnZ less its highest diffuse shell for the heavier p block, with core potentials from Cu on. The d block's outer cores and the heavier p block's d shells are correlated, and other cores are frozen. On 14 small reactions of ours, the local approximation was 0.014 eV (0.6% of their mean size) from canonical CCSD(T) on average, and at most 0.04 eV (3%), and bound every complex a little too weakly.", "charges_and_bond_orders": "Charges, Wiberg's bond orders (both in intrinsic atomic orbitals) and frontier levels are ωB97M-V's in SMD. Atoms are numbered by their lines in that point's own structure, and angles are in degrees.", "free_energies": "A free energy adds to each method's energy the zero-point and thermal terms of a rigid rotor and harmonic oscillator, with Grimme's free-rotor entropy for soft modes, at 1 mol/L. Each state is the lowest arrangement that was found for it, with no symmetry number or entropy of conformers, so values are for one bond. Changes of conformer and of hydrogen bonds, the moves of protons away from an intermediate's centre or within the reactants' and products' complexes, and a metal's uptake of water are all taken to be fast.", "barriers_and_rates": "The barrier is the largest rise in free energy along the path, from the separate reactants, their complex, or any intermediate that is reached before that rise's top. B3LYP-D4, with estimated thermal terms, judges which minima off the path are so reached. But where such a minimum seemed deep enough to raise the barrier, and its way in lay within about 30 kJ/mol of that top, ωB97M-V at 25 °C settles it for all methods. Every method's barrier is along the path that is lowest by ωB97M-V, which needn't be its own lowest. Rates are Eyring's, with no tunnelling or recrossing. The continuum is that of pure water at 25 °C at every temperature, which is a rough stand-in for a hot or concentrated bath, and its own entropy is counted in the energy. Bringing molecules together costs a gas's entropy here, so a barrier from the separate reactants probably grows too fast with temperature, by roughly 15 kJ/mol in 100 K, and these rates give no reliable activation energy."}, "known_errors": "These calculations missed their check against measurements, in every method. On 31 measured rates of molecules in water, ωB97M-V's barriers are 13 kJ/mol (17%) off on average, which is over a hundredfold in rate. It orders 49 of 53 clearly different pairs of molecules' rates rightly, but its differences are about as far off as the measured ones are large. Against 19 etch rates of Si, Ge and their compounds, each taken as one site's barrier, it's 27 kJ/mol (30%) off, and orders only 16 of 21 clear pairs rightly, so it doesn't predict selectivities. Its 22 activation energies are 30 kJ/mol (51%) too low on average. No molecule tested an oxidation, fluoride's attack on Si, or any bond of Si or Ge but Si–O, and nothing tested HfO₂, ZrO₂, a low-k film or any III–V compound but AlN. For Si–O bonds, ωB97M-V's barriers are 13 kJ/mol (19%) too high on average for four methylsiloxanes with H₃O⁺ and OH⁻, but 30 (30%) too low against six etch rates of silica. In our own tests, three new searches in place of the one, with an earlier and less thorough way of following them up, moved 102 barriers by 4 kJ/mol (6%) on average, 13 of them by over 10, and by at most 26. Converging and vibrating the structures again in a triple-zeta basis on every atom moved 21 smaller cases' barriers by 1.2 kJ/mol (1.4%) on average, and by at most 4. The forces leave out the grid's response. Adding it, on a finer grid, moved 34 structures' free energies by 0.3 kJ/mol on average (0.4% of a typical barrier), and by at most 3.", "separate_reactants": {"about": "The zero of every level is the cluster alone at 1 mol/L, and the etchant together with its waters at 1 mol/L, each in the continuum.", "cluster": {"centre": "Si2", "centre's_charge": 1.98, "centre's_neighbours": [{"atoms": "Si2–O5", "group": "O(Si), which leaves", "length_ang": 1.629, "bond_order": 0.68, "charge": -1.03, "hydrogen_bonds_accepted": 0}, {"atoms": "Si2–O1", "group": "OH", "length_ang": 1.629, "bond_order": 0.76, "charge": -0.91, "hydrogen_bonds_accepted": 0, "angle_from_the_leaving_atom": 112}, {"atoms": "Si2–O3", "group": "OH", "length_ang": 1.634, "bond_order": 0.76, "charge": -0.91, "hydrogen_bonds_accepted": 0, "angle_from_the_leaving_atom": 104}, {"atoms": "Si2–O4", "group": "OH", "length_ang": 1.628, "bond_order": 0.76, "charge": -0.91, "hydrogen_bonds_accepted": 0, "angle_from_the_leaving_atom": 111}], "highest_filled_eV": -11.588, "lowest_empty_eV": 0.46, "imaginary_modes_counted_as_real_per_cm": ["20i"]}, "etchant_with_its_waters": {"molecules": "HF + 3 H₂O", "highest_filled_eV": -11.694}}, "mechanism": "associative: the centre takes a new group, and the bond breaks afterwards", "lowest_path_found": [{"point": "the reactants' complex", "molecules": "Si₂H₅O₆F + HF + 3 H₂O", "free_energy_at_25_C_kJ_per_mol": {"ωB97M-V": 12.3, "PBE0-D3(BJ)": 3.3, "r²SCAN-D4": 2.8, "LC-ωPBE-D3(BJ)": 11.7, "ωB97M-V in C-PCM": 13.2}, "energy_without_thermal_terms_by_ωB97M-V_kJ_per_mol": -56.2, "centre": "Si6", "centre's_charge": 1.97, "centre's_neighbours": [{"atoms": "Si6–O5", "group": "O(Si), which leaves", "length_ang": 1.622, "bond_order": 0.7, "charge": -1.03, "hydrogen_bonds_accepted": 0}, {"atoms": "Si6–O7", "group": "OH", "length_ang": 1.618, "bond_order": 0.79, "charge": -0.93, "hydrogen_bonds_accepted": 0, "angle_from_the_leaving_atom": 114}, {"atoms": "Si6–O8", "group": "OH", "length_ang": 1.648, "bond_order": 0.71, "charge": -0.88, "hydrogen_bonds_accepted": 1, "angle_from_the_leaving_atom": 103}, {"atoms": "Si6–O9", "group": "OH", "length_ang": 1.631, "bond_order": 0.76, "charge": -0.91, "hydrogen_bonds_accepted": 0, "angle_from_the_leaving_atom": 111}]}, {"point": "saddle 1", "what": "Between the two ends of its descents, Si6–F10 forms, H19 moves from F10 to O13 and H25 moves from O13 to O12.", "unstable_mode_per_cm": "157i", "that_mode_mostly_changes": ["Si6–F10", "F10–H19"], "free_energy_at_25_C_kJ_per_mol": {"ωB97M-V": 46.6, "PBE0-D3(BJ)": 47.1, "r²SCAN-D4": 38.1, "LC-ωPBE-D3(BJ)": 49.5, "ωB97M-V in C-PCM": 56.7}, "energy_without_thermal_terms_by_ωB97M-V_kJ_per_mol": -25.8, "centre": "Si6", "centre's_charge": 1.91, "centre's_neighbours": [{"atoms": "Si6–O5", "group": "O(Si), which leaves", "length_ang": 1.673, "bond_order": 0.62, "charge": -1.03, "hydrogen_bonds_accepted": 0}, {"atoms": "Si6–O7", "group": "OH", "length_ang": 1.652, "bond_order": 0.73, "charge": -0.91, "hydrogen_bonds_accepted": 0, "angle_from_the_leaving_atom": 97}, {"atoms": "Si6–O8", "group": "OH", "length_ang": 1.645, "bond_order": 0.75, "charge": -0.91, "hydrogen_bonds_accepted": 0, "angle_from_the_leaving_atom": 98}, {"atoms": "Si6–O9", "group": "OH", "length_ang": 1.665, "bond_order": 0.69, "charge": -0.88, "hydrogen_bonds_accepted": 1, "angle_from_the_leaving_atom": 97}, {"atoms": "Si6–F10", "group": "F", "length_ang": 2.159, "bond_order": 0.23, "charge": -0.63, "hydrogen_bonds_accepted": 1, "angle_from_the_leaving_atom": 179}], "other_changing_bonds": [{"atoms": "F10–H19", "length_ang": 1.335, "bond_order": 0.26}, {"atoms": "O12–H25", "length_ang": 1.473, "bond_order": 0.22}, {"atoms": "O13–H19", "length_ang": 1.071, "bond_order": 0.57}, {"atoms": "O13–H25", "length_ang": 1.049, "bond_order": 0.61}]}, {"point": "intermediate 1", "what": "an adduct", "molecules": "Si₂H₅O₆F₂⁻ + H₃O⁺ + 2 H₂O", "free_energy_at_25_C_kJ_per_mol": {"ωB97M-V": 30.5, "PBE0-D3(BJ)": 29.5, "r²SCAN-D4": 23.7, "LC-ωPBE-D3(BJ)": 32.7, "ωB97M-V in C-PCM": 39.7}, "energy_without_thermal_terms_by_ωB97M-V_kJ_per_mol": -52.3, "centre": "Si6", "centre's_charge": 1.92, "centre's_neighbours": [{"atoms": "Si6–O5", "group": "O(Si), which leaves", "length_ang": 1.755, "bond_order": 0.53, "charge": -1.05, "hydrogen_bonds_accepted": 0}, {"atoms": "Si6–O7", "group": "OH", "length_ang": 1.689, "bond_order": 0.67, "charge": -0.9, "hydrogen_bonds_accepted": 1, "angle_from_the_leaving_atom": 91}, {"atoms": "Si6–O8", "group": "OH", "length_ang": 1.674, "bond_order": 0.71, "charge": -0.92, "hydrogen_bonds_accepted": 0, "angle_from_the_leaving_atom": 92}, {"atoms": "Si6–O9", "group": "OH", "length_ang": 1.704, "bond_order": 0.62, "charge": -0.85, "hydrogen_bonds_accepted": 1, "angle_from_the_leaving_atom": 89}, {"atoms": "Si6–F10", "group": "F", "length_ang": 1.728, "bond_order": 0.48, "charge": -0.66, "hydrogen_bonds_accepted": 0, "angle_from_the_leaving_atom": 178}]}, {"point": "saddle 2", "what": "Between the two ends of its descents, H19 moves from O12 to O5.", "unstable_mode_per_cm": "328i", "that_mode_mostly_changes": ["O12–H19", "O5–H19"], "free_energy_at_25_C_kJ_per_mol": {"ωB97M-V": 34.0, "PBE0-D3(BJ)": 34.5, "r²SCAN-D4": 25.8, "LC-ωPBE-D3(BJ)": 36.8, "ωB97M-V in C-PCM": 35.5}, "energy_without_thermal_terms_by_ωB97M-V_kJ_per_mol": -37.2, "centre": "Si6", "centre's_charge": 1.93, "centre's_neighbours": [{"atoms": "Si6–O5", "group": "OH(Si), which leaves", "length_ang": 1.914, "bond_order": 0.37, "charge": -0.91, "hydrogen_bonds_accepted": 0}, {"atoms": "Si6–O7", "group": "OH", "length_ang": 1.665, "bond_order": 0.69, "charge": -0.9, "hydrogen_bonds_accepted": 0, "angle_from_the_leaving_atom": 85}, {"atoms": "Si6–O8", "group": "OH", "length_ang": 1.658, "bond_order": 0.73, "charge": -0.91, "hydrogen_bonds_accepted": 0, "angle_from_the_leaving_atom": 89}, {"atoms": "Si6–O9", "group": "OH", "length_ang": 1.675, "bond_order": 0.68, "charge": -0.88, "hydrogen_bonds_accepted": 1, "angle_from_the_leaving_atom": 86}, {"atoms": "Si6–F10", "group": "F", "length_ang": 1.687, "bond_order": 0.53, "charge": -0.64, "hydrogen_bonds_accepted": 0, "angle_from_the_leaving_atom": 179}], "other_changing_bonds": [{"atoms": "O5–H19", "length_ang": 1.151, "bond_order": 0.47}, {"atoms": "O12–H19", "length_ang": 1.272, "bond_order": 0.36}]}, {"point": "intermediate 2", "what": "an adduct", "molecules": "Si₂H₆O₆F₂ + 3 H₂O", "free_energy_at_25_C_kJ_per_mol": {"ωB97M-V": 33.0, "PBE0-D3(BJ)": 34.6, "r²SCAN-D4": 26.3, "LC-ωPBE-D3(BJ)": 36.6, "ωB97M-V in C-PCM": 31.9}, "energy_without_thermal_terms_by_ωB97M-V_kJ_per_mol": -39.0, "centre": "Si6", "centre's_charge": 1.93, "centre's_neighbours": [{"atoms": "Si6–O5", "group": "OH(Si), which leaves", "length_ang": 1.898, "bond_order": 0.37, "charge": -0.89, "hydrogen_bonds_accepted": 0}, {"atoms": "Si6–O7", "group": "OH", "length_ang": 1.664, "bond_order": 0.7, "charge": -0.9, "hydrogen_bonds_accepted": 0, "angle_from_the_leaving_atom": 85}, {"atoms": "Si6–O8", "group": "OH", "length_ang": 1.674, "bond_order": 0.68, "charge": -0.88, "hydrogen_bonds_accepted": 1, "angle_from_the_leaving_atom": 87}, {"atoms": "Si6–O9", "group": "OH", "length_ang": 1.659, "bond_order": 0.72, "charge": -0.92, "hydrogen_bonds_accepted": 0, "angle_from_the_leaving_atom": 86}, {"atoms": "Si6–F10", "group": "F", "length_ang": 1.696, "bond_order": 0.53, "charge": -0.64, "hydrogen_bonds_accepted": 0, "angle_from_the_leaving_atom": 179}]}, {"point": "saddle 3", "what": "Between the two ends of its descents, Si6–O5 breaks.", "unstable_mode_per_cm": "130i", "that_mode_mostly_changes": ["O5–Si6"], "free_energy_at_25_C_kJ_per_mol": {"ωB97M-V": 34.0, "PBE0-D3(BJ)": 38.4, "r²SCAN-D4": 32.1, "LC-ωPBE-D3(BJ)": 41.4, "ωB97M-V in C-PCM": 32.0}, "energy_without_thermal_terms_by_ωB97M-V_kJ_per_mol": -36.8, "centre": "Si6", "centre's_charge": 1.96, "centre's_neighbours": [{"atoms": "Si6–O5", "group": "OH(Si), which leaves", "length_ang": 2.22, "bond_order": 0.21, "charge": -0.89, "hydrogen_bonds_accepted": 0}, {"atoms": "Si6–O7", "group": "OH", "length_ang": 1.646, "bond_order": 0.72, "charge": -0.9, "hydrogen_bonds_accepted": 0, "angle_from_the_leaving_atom": 80}, {"atoms": "Si6–O8", "group": "OH", "length_ang": 1.637, "bond_order": 0.76, "charge": -0.91, "hydrogen_bonds_accepted": 0, "angle_from_the_leaving_atom": 84}, {"atoms": "Si6–O9", "group": "OH", "length_ang": 1.655, "bond_order": 0.7, "charge": -0.88, "hydrogen_bonds_accepted": 1, "angle_from_the_leaving_atom": 81}, {"atoms": "Si6–F10", "group": "F", "length_ang": 1.646, "bond_order": 0.57, "charge": -0.62, "hydrogen_bonds_accepted": 0, "angle_from_the_leaving_atom": 180}]}, {"point": "the products' complex", "molecules": "2 SiH₃O₃F + 3 H₂O", "free_energy_at_25_C_kJ_per_mol": {"ωB97M-V": 5.7, "PBE0-D3(BJ)": 0.7, "r²SCAN-D4": -2.4, "LC-ωPBE-D3(BJ)": 12.0, "ωB97M-V in C-PCM": 4.4}, "energy_without_thermal_terms_by_ωB97M-V_kJ_per_mol": -70.7, "centre": "Si6", "centre's_charge": 2.0, "centre's_neighbours": [{"atoms": "Si6–O5", "group": "OH(Si), which leaves", "length_ang": 3.528, "bond_order": 0, "charge": -0.9, "hydrogen_bonds_accepted": 1}, {"atoms": "Si6–O7", "group": "OH", "length_ang": 1.617, "bond_order": 0.77, "charge": -0.91, "hydrogen_bonds_accepted": 1}, {"atoms": "Si6–O8", "group": "OH", "length_ang": 1.639, "bond_order": 0.73, "charge": -0.89, "hydrogen_bonds_accepted": 1}, {"atoms": "Si6–O9", "group": "OH", "length_ang": 1.616, "bond_order": 0.8, "charge": -0.93, "hydrogen_bonds_accepted": 0}, {"atoms": "Si6–F10", "group": "F", "length_ang": 1.606, "bond_order": 0.63, "charge": -0.58, "hydrogen_bonds_accepted": 0}]}], "barrier": {"at_25_C_kJ_per_mol": {"ωB97M-V": 46.6, "PBE0-D3(BJ)": 47.1, "r²SCAN-D4": 38.1, "LC-ωPBE-D3(BJ)": 49.5, "ωB97M-V in C-PCM": 56.7}, "range_over_the_methods_kJ_per_mol": 18.6, "that_range_as_percent_of_ωB97M-V's_barrier": 40, "by_ωB97M-V_it_runs": "from the separate reactants to saddle 1", "its_parts_by_ωB97M-V_kJ_per_mol": {"energy_in_a_vacuum": 15.6, "the_continuum": -41.4, "zero_point_energy": 13.7, "thermal_enthalpy": -5.1, "minus_T_times_entropy": 63.8}, "the_same_rise_by_the_structures'_B3LYP-D4_kJ_per_mol": 47.9}, "rates": [{"celsius": 25, "barrier_by_ωB97M-V_kJ_per_mol": 46.6, "log10_of_the_rate_per_second_with_1_mol_per_L_of_etchant": {"ωB97M-V": 4.6, "PBE0-D3(BJ)": 4.5, "r²SCAN-D4": 6.1, "LC-ωPBE-D3(BJ)": 4.1, "ωB97M-V in C-PCM": 2.9}, "log10_of_the_dilute_rate_constant_from_the_separate_reactants_by_ωB97M-V_L_per_mol_s": 4.6}, {"celsius": 80, "barrier_by_ωB97M-V_kJ_per_mol": 58.6, "log10_of_the_rate_per_second_with_1_mol_per_L_of_etchant": {"ωB97M-V": 4.2, "PBE0-D3(BJ)": 4.1, "r²SCAN-D4": 5.4, "LC-ωPBE-D3(BJ)": 3.8, "ωB97M-V in C-PCM": 2.7}}], "net_reaction": {"about": "That bond's reaction with the neutral reagent, between separate molecules in the continuum with no explicit water, each at 1 mol/L but for water, which is pure. Against eight measured equilibria, ωB97M-V's net reactions are 28 kJ/mol (109%) too favourable for the four in which HF replaces a borate's OH, and 6 (47%) off on average for the rest. Against the NBS tables (Wagman et al., J. Phys. Chem. Ref. Data 11, Suppl. 2, 1982), ωB97M-V in SMD hydrates a lone HF 14 kJ/mol (43%) too weakly, and a water 4 kJ/mol (16%) too strongly, which by itself makes the side with HF too high.", "smiles": "F + O[Si](O)(O)O[Si](O)(O)F >> O[Si](O)(O)F + O[Si](O)(O)F", "free_energy_at_25_C_kJ_per_mol": {"ωB97M-V": -32.3, "PBE0-D3(BJ)": -30.6, "r²SCAN-D4": -34.7, "LC-ωPBE-D3(BJ)": -29.4, "CCSD(T)": -31.2, "ωB97M-V in C-PCM": -28.9}, "energy_without_thermal_terms_by_ωB97M-V_kJ_per_mol": -20.5}, "other_saddles_or_held_points": {"about": "These are the structures' own B3LYP-D4 energies, with no thermal terms, above the reactants' complex. None is on the paths above.", "list": [{"between": ["intermediate 1", "an adduct"], "is_a_saddle": true, "energy_kJ_per_mol": 35.2, "changing_bonds_ang": ["O–H 1.23", "O–H 1.18"]}, {"between": ["the reactants' complex", "an adduct"], "is_a_saddle": true, "energy_kJ_per_mol": 50.9, "changing_bonds_ang": ["Si–F 2.28", "O–H 1.02"]}, {"between": ["the products' complex", "intermediate 1"], "is_a_saddle": true, "energy_kJ_per_mol": 53.5, "changing_bonds_ang": ["O–Si 1.97", "O–H 1.18", "O–H 1.24"]}]}, "starts_in_the_search": 10305, "series": ["Si(OH)₃ bound to another Si through O, in which what changes is the group that leaves", "Si(OH)₃–OSi(OH)₂F with each etchant"], "structures_ang": {"the separate cluster": ["O -1.373 -2.008 1.056", "Si -1.193 -0.834 -0.059", "O -0.459 -1.336 -1.431", "O -2.723 -0.322 -0.278", "O -0.245 0.373 0.488", "Si 1.176 1.127 0.499", "O 1.483 1.993 -0.837", "O 2.341 0.025 0.709", "F 1.125 2.130 1.755", "H -0.593 -2.498 1.358", "H -0.848 -2.066 -1.935", "H -2.898 0.391 -0.910", "H 0.929 2.752 -1.075", "H 3.277 0.275 0.660"], "the reactants' complex": ["O -0.157 3.069 1.167", "Si 0.225 2.335 -0.223", "O 1.709 1.699 -0.293", "F 0.228 3.512 -1.316", "O -0.917 1.266 -0.630", "Si -1.510 -0.070 -1.333", "O -0.473 -0.798 -2.338", "O -1.917 -1.013 -0.043", "O -2.790 0.293 -2.276", "F -0.772 1.402 3.129", "O 1.562 -2.267 -1.310", "O 1.976 -0.684 0.871", "O -0.374 -0.743 2.204", "H -0.400 2.506 1.943", "H 1.879 0.827 0.157", "H 0.274 -1.338 -1.976", "H -2.310 -1.886 -0.201", "H -3.505 0.835 -1.910", "H -0.595 0.426 2.715", "H 1.307 -3.187 -1.129", "H 2.324 -2.329 -1.909", "H 1.906 -1.330 0.124", "H 2.800 -0.892 1.338", "H 0.528 -0.748 1.786", "H -0.997 -0.885 1.450"], "saddle 1": ["O -0.833 -1.038 2.620", "Si -0.262 -2.357 1.872", "O 1.120 -2.862 2.577", "F -1.254 -3.593 2.160", "O -0.183 -2.203 0.277", "Si 0.361 -1.143 -0.897", "O 1.414 -0.298 0.055", "O 0.948 -2.247 -1.966", "O -1.116 -0.453 -1.240", "F 1.024 0.254 -2.403", "O -1.933 0.831 1.007", "O -0.164 2.837 0.457", "O 0.604 2.575 -1.931", "H -1.298 -0.341 2.086", "H 1.885 -2.267 2.574", "H 1.911 0.404 -0.389", "H 1.316 -1.856 -2.772", "H -1.109 0.166 -1.985", "H 0.816 1.549 -2.155", "H -1.842 0.374 0.135", "H -2.874 1.039 1.113", "H -0.828 2.144 0.706", "H 0.574 2.723 1.076", "H 1.420 3.093 -2.048", "H 0.303 2.667 -0.930"], "intermediate 1": ["O -1.543 0.965 1.364", "Si 0.026 0.632 1.746", "O 0.126 -0.836 2.421", "F 0.430 1.647 2.938", "O 0.980 0.851 0.488", "Si 0.970 1.794 -0.992", "O -0.393 2.642 -0.466", "O 2.518 2.369 -0.716", "O 0.751 0.360 -1.886", "F 0.957 2.678 -2.476", "O -0.449 -1.764 -1.243", "O -2.666 -1.027 -0.197", "O 0.875 -2.870 0.747", "H -1.559 1.692 0.700", "H 0.390 -1.602 1.858", "H -0.729 3.289 -1.103", "H 2.885 2.045 0.119", "H 0.696 0.502 -2.843", "H -2.386 -0.331 0.444", "H 0.054 -0.888 -1.489", "H -1.358 -1.503 -0.832", "H 1.838 -2.924 0.622", "H -3.087 -1.720 0.336", "H 0.079 -2.231 -0.524", "H 0.593 -3.769 0.982"], "saddle 2": ["O -2.519 1.904 1.035", "Si -1.639 0.545 0.939", "O -2.359 -0.613 0.074", "F -1.543 0.061 2.472", "O -0.071 0.770 0.491", "Si 0.552 1.553 -1.141", "O -1.059 1.857 -1.432", "O 1.472 2.614 -0.260", "O 1.166 0.035 -1.495", "F 1.078 2.222 -2.598", "O -0.417 -2.114 -1.002", "O 1.654 -0.391 1.731", "O 0.852 -2.852 1.312", "H -2.547 2.424 0.214", "H -1.752 -1.259 -0.380", "H -1.260 2.294 -2.272", "H 1.374 2.560 0.700", "H 1.654 -0.005 -2.331", "H 0.746 0.242 1.104", "H -0.554 -2.683 -1.774", "H 0.195 -1.389 -1.290", "H 1.419 -1.369 1.637", "H 1.613 -0.182 2.679", "H 0.395 -2.721 0.445", "H 1.549 -3.504 1.142"], "intermediate 2": ["O -2.537 1.684 1.375", "Si -1.820 0.374 0.746", "O -2.376 -0.007 -0.719", "F -2.195 -0.797 1.782", "O -0.169 0.411 0.780", "Si 0.977 1.672 -0.057", "O -0.423 2.526 -0.341", "O 1.400 0.442 -1.110", "O 1.757 1.764 1.404", "F 1.976 2.813 -0.816", "O -0.428 -1.381 -1.931", "O 0.939 -1.547 1.749", "O 0.285 -3.320 -0.109", "H -2.256 2.525 0.978", "H -1.765 -0.551 -1.287", "H -0.325 3.345 -0.847", "H 2.063 0.696 -1.770", "H 2.531 2.346 1.400", "H 0.353 -0.444 1.231", "H -0.412 -1.542 -2.887", "H 0.299 -0.733 -1.744", "H 1.904 -1.442 1.762", "H 0.743 -2.278 1.088", "H -0.492 -3.841 0.145", "H -0.029 -2.714 -0.823"], "saddle 3": ["O -2.534 1.942 0.977", "Si -1.660 0.575 1.024", "O -2.335 -0.631 0.187", "F -1.676 0.181 2.585", "O -0.088 0.805 0.625", "Si 0.598 1.648 -1.311", "O -1.030 1.815 -1.476", "O 1.414 2.700 -0.358", "O 1.196 0.114 -1.483", "F 1.096 2.275 -2.750", "O -0.407 -2.058 -1.001", "O 1.720 -0.500 1.857", "O 0.863 -2.987 1.257", "H -2.508 2.405 0.122", "H -1.712 -1.238 -0.299", "H -1.346 2.190 -2.313", "H 1.272 2.616 0.596", "H 1.761 -0.019 -2.262", "H 0.644 0.298 1.143", "H -0.584 -2.579 -1.799", "H 0.199 -1.327 -1.276", "H 1.472 -1.452 1.703", "H 1.677 -0.370 2.817", "H 0.411 -2.780 0.405", "H 1.559 -3.623 1.030"], "the products' complex": ["O 2.145 -0.184 -1.850", "Si 1.472 -1.523 -1.246", "O 0.016 -1.926 -1.837", "F 2.450 -2.706 -1.720", "O 1.454 -1.443 0.388", "Si -1.912 -0.750 1.186", "O -1.873 -0.590 -0.422", "O -1.023 -2.095 1.484", "O -1.436 0.557 2.007", "F -3.416 -1.019 1.680", "O 1.045 2.098 -0.947", "O -1.589 1.712 -1.561", "O 1.171 1.079 1.573", "H 1.777 0.700 -1.580", "H -0.767 -1.501 -1.406", "H 1.756 1.354 2.296", "H -1.018 -2.481 2.374", "H -0.482 0.826 1.926", "H -1.820 0.333 -0.845", "H -0.653 1.955 -1.354", "H 1.494 2.940 -1.122", "H -2.132 2.418 -1.178", "H 0.710 -1.880 0.859", "H 1.492 0.199 1.274", "H 1.140 1.925 0.022"]}, "run_times": ["search by a learned potential (OrbMol-v2) plus a model of solvation (25 atoms): 1,023 s on 32 vCPUs (AMD EPYC).", "convergence of saddles, with the descents to their ends, by B3LYP-D4 in C-PCM water, in PySCF, 6 runs (25 atoms): 486 to 785 s each on 8 vCPUs (AMD EPYC, Intel Xeon).", "relaxation of the lowest candidates by B3LYP-D4 in C-PCM water, in PySCF, 7 runs (14 to 25 atoms): 68 to 486 s each on 8 vCPUs (AMD EPYC).", "vibrations by B3LYP-D4 in C-PCM water, in PySCF, 8 runs (14 to 25 atoms): 184 to 984 s each on 16 vCPUs (AMD EPYC, Intel Xeon).", "def2-TZVPD single points in PySCF, in four functionals in SMD water, and in ωB97M-V also in C-PCM and a vacuum, 13 runs (2 to 25 atoms): 11 to 1,458 s each on 4 vCPUs (AMD EPYC, Intel Xeon).", "search by a learned potential (OrbMol-v2) plus a model of solvation, 2 runs (11 to 14 atoms): 110 to 238 s each on 16 vCPUs (AMD EPYC, Intel Xeon).", "relaxation of the lowest candidates by B3LYP-D4 in C-PCM water, in PySCF, 3 runs (2 to 11 atoms): 12 to 117 s each on 4 vCPUs (AMD EPYC).", "vibrations by B3LYP-D4 in C-PCM water, in PySCF, 3 runs (2 to 11 atoms): 7 to 113 s each on 4 vCPUs (AMD EPYC).", "search by a learned potential (OrbMol-v2) plus a model of solvation, 2 runs (2 to 8 atoms): 11 to 142 s each on 4 vCPUs (AMD EPYC)."]}